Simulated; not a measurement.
{"formula": "NaHgPS4", "space_group": "I-4", "property": "refractive index and optical absorption", "method": {"name": "r²SCAN+rVV10 by independent particles, moved to HSE06's gap, without excitons, local fields, phonons or spin–orbit coupling", "program": "dft", "known_error": "In our tests on 54 crystals with direct gaps over 1.2 eV, it missed the refractive index measured below the gap by 3% on average, while Abbe numbers were about a quarter too high, and absorption near the edge was often only half the measured."}, "notes": ["If p, d or f levels of Hg form a band edge, spin–orbit coupling mixes them, which can brighten a weak or forbidden transition, though not one that parity forbids, and can shrink the spread between polarisations.", "The onsets share the error of HSE06's gap. In our tests on 150 semiconductors to which it gave 1 to 4 eV, HSE06 missed the measured gap by 0.3 eV on average, and was up to about 1 eV too narrow in ionic ones.", "Coordinates of k are in the reciprocal axes of the conventional cell.", "The remaining notes are on the crystal's structure and ground state.", "The gap in r²SCAN+rVV10 is typically 20 to 30% too narrow, by our tests."], "values": {"refractive_index_at_long_wavelengths": 2.18, "electronic_permittivity": 4.76, "refractive_index_at_589_nm": 2.3, "refractive_index_at_589_nm_by_polarisation": {"across c": 2.33, "along c": 2.24}, "birefringence_at_long_wavelengths": 0.097, "birefringence_at_589_nm": 0.091, "abbe_number": 13, "onset_of_direct_absorption_at_1_per_μm_eV": 3.73, "onset_above_band_gap_eV": 0.4, "onset_of_direct_absorption_at_10_per_μm_eV": 3.84, "direct_absorption_at_589_nm_per_μm": 0, "efficiency_of_an_ideal_solar_cell_0.5_μm_thick_by_direct_absorption_percent": 0.4}, "structure": {"cell": {"a": 6.374, "c": 9.01}, "sites": [["Na", "2a", 0, 0, 0], ["Hg", "2b", 0, 0, 0.5], ["P", "2c", 0, 0.5, 0.25], ["S", "8g", 0.1897, 0.2911, 0.3593]], "relaxed_in": "r²SCAN+rVV10", "starting_structure": "a calculated one from the Alexandria database"}, "ground_state": {"method": "r²SCAN+rVV10", "program": "dft", "energy_above_hull_meV_per_atom": 44, "magnetic_order": "none"}, "notes_on_the_results": {"notes": ["Every transition is moved up by 0.77 eV, which makes the least direct gap 3.72 eV, as in HSE06. The band gap in HSE06 is 3.32 eV, and without phonons nothing is absorbed between the two.", "The transition across r²SCAN+rVV10's least direct gap, at the zone-boundary point k = (0.5, 0.5, 0), is weak: its Kane energy 2|p|²/m is 0.88 eV, as a mean over polarisations (0.00 across c and 2.7 along c). The first transition at that point whose mean Kane energy is 1 eV or more lies 0.42 eV higher.", "Some polarisation reaches 1 per μm at 3.72 eV, and at 3.83 eV all of them do, a spread of 0.10 eV. By axis, it is first reached at 3.83 eV across c and 3.72 eV along c.", "Up to 11 eV, the mean ε₂, smoothed by 0.1 eV, has 7 peaks, of which the lowest in energy and the most prominent are 7.3 at 4.3 eV, 5.1 at 4.8 eV, 5.5 at 5.4 eV and 6.5 at 8.6 eV."]}, "run_times": {"this_property": ["HSE06 single point with band energies (7 atoms, 4×4×4 k-mesh, bands at 1 k-point): 10 s on 16 vCPUs (Intel Xeon).", "r²SCAN+rVV10 single point with independent-particle optics (7 atoms, 108 k-points, 63 bands, k·p interpolation between the k-points): 24 s on 4 vCPUs (Intel Xeon).", "r²SCAN+rVV10 single point with independent-particle optics (7 atoms, 108 k-points, 1 k-point for the optics, 15 empty bands): 15 s on 4 vCPUs (Intel Xeon).", "Together these used 5.3 vCPU-minutes."]}}